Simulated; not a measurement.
{"formula": "Zn2SiO5", "space_group": "Imm2", "property": "band gap", "method": {"name": "HSE06, without phonons or spin–orbit coupling, but for the values that name the coupling", "program": "dft"}, "notes": ["HSE06's band edges were sought on its k-mesh, at points where the ground state's bands lie at or near their edges, and where its own levels pointed to a narrower gap. So a place that symmetry doesn't fix is usually taken from those bands, and is only rough.", "Coordinates of k are in the reciprocal axes of the conventional cell."], "values": {"band_gap_eV": 4.38, "gap_type": "indirect, but nearly direct", "valence_top_at": "near k = (0.34, 0, 0)", "conduction_bottom_at": "Γ", "least_direct_gap_eV": 4.4, "least_direct_gap_at": "Γ", "band_gap_with_spin_orbit_eV": 4.38}, "structure": {"cell": {"a": 7.685, "b": 11.145, "c": 5.067}, "sites": [["Zn", "8e", 0.2239, 0.1546, 0], ["Si", "4d", 0, 0.1375, 0.4896], ["O", "2a", 0, 0, 0.379], ["O", "2b", 0, 0.5, 0.3185], ["O", "4c", 0.3478, 0, 0.9862], ["O", "4d", 0, 0.1441, 0.8091], ["O", "8e", 0.1731, 0.1994, 0.3671]], "relaxed_in": "r²SCAN", "starting_structure": "a calculated one from the Alexandria database"}, "ground_state": {"method": "r²SCAN", "program": "dft", "energy_above_hull_meV_per_atom": 116, "band_gap_eV": 2.91, "magnetic_order": "none"}, "notes_on_the_results": {"notes": ["At their nearest, the two edges' k-points lie 0.28 Å⁻¹ apart.", "Spin–orbit coupling doesn't change the gap in r²SCAN on this structure, and so is taken not to change HSE06's."], "on_the_method": {"known_error": "In our tests on crystals other than halides to which it gave 4 to 6 eV, HSE06 missed 14 measured band gaps by 0.4 eV on average, nearly always too narrow, and 28 edges of absorption by as much, either way."}}, "run_times": {"this_property": ["HSE06 single point with band energies (16 atoms, 45 k-points, bands at 6 k-points): 30 s on 16 vCPUs (AMD EPYC).", "r²SCAN+SOC single point with band energies (16 atoms, 45 k-points, with a search for the band edges over many further k-points): 31 s on 16 vCPUs (AMD EPYC).", "Together these used 16 vCPU-minutes.", "Of these, the runs added for a study of the band edges with spin–orbit coupling (methods run: r²SCAN+SOC) used 8.3 vCPU-minutes.", "A calculation may also rest on runs that weren't added for it."]}}